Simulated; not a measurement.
{"formula": "Pt2Cu", "space_group": "Cmcm", "property": "optical response and colour of a metal", "method": {"name": "r²SCAN", "program": "dft", "known_error": "In our tests on 21 metals, its reflectance near 633 nm missed the measured one by 4 percentage points in the median, but by 19 to 28 in copper, TiN and AuAl₂, and in an earlier test by 38 in VN."}, "notes": ["The spectrum is that of independent particles, without local fields or spin–orbit coupling. The free electrons' damping isn't calculated, but taken as 0.1 eV. The transitions between bands are smeared by 0.1 eV, and their lifetimes, which would smooth peaks and dips, are left out.", "A reflectance is a flat surface's at normal incidence, and the colour is that of its mirror reflection in daylight. They and ε are means over polarisations. The film is free-standing and has that mean ε, and the sunlight is AM1.5G. The sphere is far smaller than the wavelength, and a value for a range is a mean over photon energy.", "r²SCAN puts the filled d bands of Cu too high, so any transitions from them begin too low, in a true metal by some tenths of an eV.", "The lowest plasmon is taken as the first energy at which ε₁ rises through zero with an ε₂ under 2, or under 5 if that zero is sharp."], "values": {"unscreened_plasma_energy_of_free_electrons_eV": 4.88, "least_unscreened_plasma_energy_over_polarisations_eV": 3.87, "polarisation_of_plasmon_and_onset": "along a", "lowest_plasmon_eV": null, "interband_onset_eV": null, "reflectance_percent": {"450 nm": 64, "550 nm": 70, "633 nm": 74, "650 nm": 74}, "permittivity_at_633_nm": {"ε1": -20, "ε2": 27}, "interband_ε2": {"0.5 eV": 121, "0.75 eV": 76, "1 eV": 62, "1.25 eV": 55, "1.5 eV": 45, "2 eV": 25, "3 eV": 12, "5 eV": 4.9}, "plasmonic_quality_−ε1/ε2_at_633_nm": 0.74, "colour_CIELAB": {"L*": 87, "a*": 0, "b*": 5, "C*": 5}, "sunlight_absorbed_by_an_opaque_piece_percent": 28, "daylight_through_a_10_nm_film_percent": 17, "width_of_hyperbolic_range_eV": 0.0, "absorption_of_a_small_sphere_in_water_um2_per_um3": {"400 to 700 nm": 13, "700 to 1350 nm": 2.6}, "mean_interband_ε2_from_800_to_2500_nm": 67}, "structure": {"cell": {"a": 3.79, "b": 11.561, "c": 3.877}, "sites": [["Pt", "4c", 0, 0.0788, 0.25], ["Pt", "4c", 0, 0.7539, 0.25], ["Cu", "4c", 0, 0.4184, 0.25]], "relaxed_in": "r²SCAN", "starting_structure": "a calculated one from the Alexandria database"}, "ground_state": {"method": "r²SCAN", "program": "dft", "energy_above_hull_meV_per_atom": 27, "magnetic_order": "none"}, "notes_on_the_results": {"notes": ["The free electrons' plasma energy is 4.88 eV (5.7 along a, 3.9 along b and 5.0 along c). The plasmon is given for light polarised along a, where the crystal conducts best. That polarisation's ε₁ first rises through zero at 5.81 eV, but with an ε₂ of 4.3 that is too damped to count as a plasmon. With such a loss a zero counts only if its width is under a fifth of its energy, and this one's width is 3.71 eV. That polarisation has no plasmon up to 24 eV.", "For light polarised along a, the ε₂ of the transitions between bands is already over 1 at 0.3 eV, the lowest energy that is looked at, so no onset is given.", "At 633 nm, depending on the polarisation, it reflects 72% along a, 74% along b and 75% along c, a contrast of 3 points.", "The absorption of a small sphere of it in water has no strong, clear peak between 0.5 and 5 eV, but rises to 102 μm² per μm³ by 5 eV. The sphere's plasmon needs ε₁ near −3.5 and a small ε₂.", "From 0.92 eV to 1.16 eV, ε₁ is negative for one polarisation and positive for another, and that is the widest of several such stretches. But to count as hyperbolic it has to be larger in size than ε₂ in both, and no such range is 0.05 eV wide. Within that stretch it comes nearest at 1.04 eV, where ε is −35 + 61i along a, 6.3 + 62i along b and −9.9 + 68i along c."]}, "run_times": {"this_property": ["r²SCAN single point with independent-particle optics (6 atoms, 672 k-points, 336-point k-mesh for the optics, 103 bands, k·p interpolation between the k-points): 1.9 min on 4 vCPUs (Intel Xeon)."]}}